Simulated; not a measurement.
{"formula": "Sr2BiCoO6", "space_group": "I4/m", "property": "effective masses", "method": {"name": "r²SCAN+U without spin–orbit coupling or phonons, as the bare bands' conductivity masses, averaged over each edge's carriers at 300 K", "program": "The DFT code and BoltzTraP2 26.3.1", "known_error": "We have no test on magnets, whose masses depend strongly on the functional and the U."}, "notes": ["A carrier's mass is the harmonic mean over directions.", "The distance to the next band is the least at one k-point, among the states within 0.1 eV of the edge.", "The moments are held in their order, which a real crystal may have lost at 300 K. Another order, even of nearly the same energy, can halve or double a heavy mass.", "Values are capped at 50 mₑ. A heavier mass is only rough, and the interpolation's noise can make it far too light.", "These masses can depend strongly on the U, and with the same U two codes differed by a quarter in one of our tests. Real carriers in such a crystal may hop as small polarons, which are left out.", "The remaining notes are on the crystal's structure and ground state.", "In our tests on oxides, the gap in r²SCAN with a U missed measured ones by 0.5 eV on average, and was about as often too wide as too narrow.", "r²SCAN+U can choose the wrong magnetic order, or give one to a crystal that really has none."], "caution": "Some of these results are doubtful; see the notes after them.", "structure": {"cell": {"a": 5.724, "c": 8.042}, "sites": [["Sr", "4d", 0, 0.5, 0.25], ["Bi", "2a", 0, 0, 0], ["Co", "2b", 0, 0, 0.5], ["O", "4e", 0, 0, 0.2642], ["O", "8h", 0.2008, 0.3026, 0]], "relaxed_in": "r²SCAN+U (U = 2.3 eV on Co)", "starting_structure": "a calculated one from the Alexandria database"}, "values": {"electron_mass_mₑ": 0.53, "electron_masses_by_direction_mₑ": {"in the ab plane": 0.64, "along c": 0.39}, "electron_density_of_states_mass_mₑ": 0.53, "effective_density_of_conduction_states_at_300_K_per_cm3": 9.6e+18, "distance_to_the_next_conduction_band_of_its_spin_eV": 0.5, "hole_mass_mₑ": 0.98, "hole_masses_by_direction_mₑ": {"in the ab plane": 0.66, "along c": "over 50"}, "hole_density_of_states_mass_mₑ": 2.3, "effective_density_of_valence_states_at_300_K_per_cm3": 8.7e+19, "distance_to_the_next_valence_band_of_its_spin_eV": 0.21}, "ground_state": {"method": "r²SCAN+U", "program": "dft", "energy_above_hull_meV_per_atom": 36, "magnetic_order": "antiferromagnetic"}, "notes_on_the_results": {"notes": ["Holes: 0.66 mₑ in the ab plane and 76 along c, with a harmonic mean of 0.98. Their density-of-states mass, with all bands and valleys, is 2.29 mₑ. At the edge's own wavevector, the next band of its spin lies 0.63 eV lower. Among the states within 0.1 eV of the edge, that vertical distance falls to about 0.21 eV.", "The gap of these bands, 1.03 eV, is well under HSE06's, 2.01, but HSE06 can overstate the gaps of such compounds, so either may be the nearer.", "The magnetic cell is twice as large as the crystal's primitive cell. That folds the bands, so the next band can be the same one, brought from another wavevector."]}, "run_times": {"this_property": ["r²SCAN+U single point with band energies, 7 runs (20 atoms, 150 k-points, spin-polarised): from 13 s (bands at 1 k-point) to 48 s (bands at 320 k-points) on 16 vCPUs (AMD EPYC), summing to 3.6 min.", "BoltzTraP2, band interpolation and Boltzmann transport (20 atoms, 6 bands, 463 irreducible k-points): 14 s on 4 vCPUs (Intel Xeon).", "Together these used 59 vCPU-minutes."]}}